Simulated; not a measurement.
{"formula": "Zr3Ru2IrGa3", "space_group": "P-62m", "property": "optical response and colour of a metal", "method": {"name": "r²SCAN", "program": "dft", "known_error": "In our tests on 21 metals, its reflectance near 633 nm missed the measured one by 4 percentage points in the median, but by 19 to 28 in copper, TiN and AuAl₂, and in an earlier test by 38 in VN."}, "notes": ["The spectrum is that of independent particles, without local fields or spin–orbit coupling. The free electrons' damping isn't calculated, but taken as 0.1 eV. The transitions between bands are smeared by 0.1 eV, and their lifetimes, which would smooth peaks and dips, are left out.", "A reflectance is a flat surface's at normal incidence, and the colour is that of its mirror reflection in daylight. They and ε are means over polarisations. The film is free-standing and has that mean ε, and the sunlight is AM1.5G. The sphere is far smaller than the wavelength, and a value for a range is a mean over photon energy. The dip is the lowest clear local minimum from 390 to 750 nm, and its place is only rough.", "The lowest plasmon is taken as the first energy at which ε₁ rises through zero with an ε₂ under 2, or under 5 if that zero is sharp. The strongest peak of energy loss can lie far higher. Over 8 eV ε₁ often grazes zero, so the plasmon can be many eV wide, and another zero could have counted. Its energy hasn't been tested against measurement."], "values": {"unscreened_plasma_energy_of_free_electrons_eV": 3.39, "least_unscreened_plasma_energy_over_polarisations_eV": 2.9, "polarisation_of_plasmon_and_onset": "along c", "lowest_plasmon_eV": 17.41, "interband_onset_eV": null, "reflectance_percent": {"450 nm": 54, "550 nm": 50, "633 nm": 45, "650 nm": 44}, "permittivity_at_633_nm": {"ε1": 12, "ε2": 16}, "dip_in_reflectance": {"wavelength_nm": 680, "reflectance_percent": 43}, "interband_ε2": {"0.5 eV": 69, "0.75 eV": 42, "1 eV": 37, "1.25 eV": 22, "1.5 eV": 18, "2 eV": 16, "3 eV": 19, "5 eV": 14}, "colour_CIELAB": {"L*": 76, "a*": -3, "b*": -5, "C*": 6}, "sunlight_absorbed_by_an_opaque_piece_percent": 46, "daylight_through_a_10_nm_film_percent": 20, "width_of_hyperbolic_range_eV": 0.0, "absorption_of_a_small_sphere_in_water_um2_per_um3": {"400 to 700 nm": 9.8, "700 to 1350 nm": 6.2}, "mean_interband_ε2_from_800_to_2500_nm": 35}, "structure": {"cell": {"a": 7.203, "c": 3.396}, "sites": [["Zr", "3f", 0.3989, 0, 0], ["Ru", "2d", "1/3", "2/3", 0.5], ["Ir", "1a", 0, 0, 0], ["Ga", "3g", 0.7316, 0, 0.5]], "relaxed_in": "r²SCAN", "starting_structure": "a calculated one from the Open Quantum Materials Database"}, "ground_state": {"method": "r²SCAN", "program": "dft", "energy_above_hull_meV_per_atom": 64, "magnetic_order": "none"}, "notes_on_the_results": {"notes": ["The free electrons' plasma energy is 3.39 eV (2.9 across c and 4.2 along c). The plasmon is given for light polarised along c, where the crystal conducts best. That polarisation's ε₁ first rises through zero at 1.51 eV, but with an ε₂ of 13 that is too damped to count as a plasmon. The lowest zero that is sharp, or has little loss, is the plasmon at 17.41 eV.", "Up to 8 eV, the mean ε₂ of the transitions between bands has a local peak of 27 at 2.6 eV. For light polarised along c, the ε₂ of the transitions between bands is already over 1 at 0.3 eV, the lowest energy that is looked at, so no onset is given. A clear window, in which it stays under 1 just above the plasmon, is looked for only where the plasmon lies under 5 eV.", "Between 0.5 and 5 eV, a small sphere of it in water absorbs with its most prominent peak at 1.60 eV, where its cross-section for each volume is 9.3 μm² per μm³ and ε is 3.4 + 15i for the polarisation that absorbs most. By 5 eV that cross-section has risen further, to 38. The sphere's plasmon needs ε₁ near −3.5 and a small ε₂.", "From 3.23 eV to 3.79 eV, ε₁ is negative for one polarisation and positive for another, and that is the widest of several such stretches. But to count as hyperbolic it has to be larger in size than ε₂ in both, and no such range is 0.05 eV wide. Within that stretch it comes nearest at 3.40 eV, where ε is −0.98 + 17i across c and 1.6 + 16i along c."]}, "run_times": {"this_property": ["r²SCAN single point with independent-particle optics (9 atoms, 468 k-points, 139 bands, k·p interpolation between the k-points): 86 s on 4 vCPUs (AMD EPYC)."]}}